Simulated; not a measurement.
{"formula": "Sc3Ti4", "space_group": "P6_3/m", "property": "relaxed structure and formation energy", "method": {"name": "r²SCAN", "program": "dft", "known_error": "On alloys and other crystals with few anions or none in our tests, it missed measured formation enthalpies by 0.05 eV per atom and volumes by 1.5% on average. Its competing phases and elements may have used any of our builds. Put on one zero, their energies agreed within 0.13 meV per atom in nine of ten, but about one magnetic run in fifty ended in another state."}, "notes": ["A learned potential took the relaxation's first steps, and DFT finished it. No distortion of lower symmetry was looked for, except any that an order of spins or orbitals brings, so the crystal may be unstable against one.", "The hull is built from a list of measured and predicted phases of these elements, in the same method. Most of those were relaxed by a learned potential and then loosely by DFT, which in a few left the potential's cell as it was.", "In our tests the cohesive energies of 22 transition metals missed by 0.4 eV per atom on average, and a compound carries its elements' errors in proportion.", "The states at the Fermi level are averaged over about 0.1 eV.", "A label such as Ti1 counts that element's sites, in the structure's order.", "The formation energy is relative to hcp Sc (ferromagnetic in r²SCAN, unlike the real metal; the moments lower that metal by about 40 meV per Sc atom) and ω-Ti (lower in r²SCAN than its usual form).", "Our list of phases has no other structure of this formula, so none was compared."], "caution": "Some of these results are doubtful; see the notes after them.", "values": {"formation_energy_eV_per_atom": 0.083, "energy_above_hull_meV_per_atom": 83, "cohesive_energy_eV_per_atom": 4.32, "band_gap_eV": 0.0, "states_at_fermi_level_per_eV_per_atom": 0.93, "unenhanced_sommerfeld_coefficient_mJ_per_K2_per_mol_of_atoms": 2.2, "density_g_per_cm3": 3.82, "volume_Å3_per_atom": 20.25, "magnetic_order": "antiferromagnetic", "kind_of_order_is_decided_in_this_method": true, "net_moment_μB_per_formula_unit": 0.0, "dimensions_of_bonding": 3, "is_polar": false, "nearest_neighbours_Å": {"Ti–Ti": 2.93, "Sc–Ti": 2.95}, "neighbours": {"Sc": "6 Ti at 2.95 to 3.29 Å and 6 Sc (4 at 3.08 and 2 at 3.33 Å) [anticuboctahedron]", "Ti1": "9 Ti (6 at 2.94 and 3 at 3.17 Å) and 3 Sc at 2.99 Å [anticuboctahedron]", "Ti2": "7 Ti at 2.93 to 3.17 Å and 5 Sc at 2.95 to 3.29 Å [anticuboctahedron]"}, "lowest_mixture_of_other_formulas": [{"formula": "Ti", "share_of_atoms": 0.571}, {"formula": "Sc", "share_of_atoms": 0.429}], "energy_above_that_mixture_meV_per_atom": 83}, "structure": {"cell": {"a": 8.257, "c": 4.803}, "sites": [["Sc", "6h", 0.0593, 0.2565, 0.25], ["Ti", "2c", "1/3", "2/3", 0.25], ["Ti", "6h", 0.498, 0.3923, 0.25]], "relaxed_in": "r²SCAN", "before_relaxation": {"source": "a calculated one from the Open Quantum Materials Database", "space_group": "P6_3/m", "cell": {"a": 8.136, "c": 4.76}, "sites": [["Sc", "6h", 0.0579, 0.2568, 0.25], ["Ti", "2c", "1/3", "2/3", 0.25], ["Ti", "6h", 0.4985, 0.3907, 0.25]]}}, "notes_on_the_results": {"notes": ["DFT often gives a metal weak moments that the real one lacks, so this one's may not be real.", "In its magnetic order, a distortion strains the crystal by up to 0.4% and shifts atoms by up to 0.02 Å, which is averaged out in the structure that is given."]}, "run_times": {"relaxation_and_ground_state": ["The learned potential PET-MAD, first guess at the structure, which DFT may not use (14 atoms): 16 s on 4 vCPUs (AMD EPYC).", "r²SCAN single point, 3 runs (14 atoms): from 16 s (200 k-points, light settings) to 90 s (45 k-points, spin-polarised) on 4 vCPUs (AMD EPYC), summing to 2.2 min.", "r²SCAN single point, 11 runs (spin-polarised): from 15 s (14 atoms, 200 k-points, light settings) to 82 s (28 atoms, 144 k-points, light settings) on 16 vCPUs (AMD EPYC), summing to 8.4 min.", "r²SCAN relaxation, 4 runs (spin-polarised): from 23 s (14 atoms, 200 k-points, 4 steps) to 67 s (28 atoms, 72 k-points, 5 steps) on 16 vCPUs (AMD EPYC), summing to 2.9 min.", "r²SCAN single point with band energies (28 atoms, 180 k-points, bands at 129 k-points, spin-polarised): 2.6 min on 16 vCPUs (AMD EPYC).", "Together these used 3.9 vCPU-hours."]}}